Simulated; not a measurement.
{"formula": "Pb2CrO5", "space_group": "C2/m", "property": "band gap under pressure", "method": {"name": "r²SCAN, from cells of slightly less and more volume with the shape and atoms relaxed, at 0 K", "program": "dft", "known_error": "In our tests of r²SCAN on nine mostly stiff crystals without moments, the gap's dE/d ln V was on average 1.0 eV from the measured one and its dE/dP 7 meV per GPa, though a soft crystal's error per GPa can be many times that."}, "notes": ["The slopes leave out spin–orbit coupling, which can change them.", "The remaining notes are on the crystal's structure and ground state.", "The gap in r²SCAN is typically 20 to 30% too narrow, by our tests."], "structure": {"cell": {"a": 13.994, "b": 5.705, "c": 7.16, "beta": 114.59}, "sites": [["Pb", "4i", 0.0197, 0, 0.2656], ["Pb", "4i", 0.3576, 0, 0.8897], ["Cr", "4i", 0.3298, 0, 0.3394], ["O", "4g", 0, 0.2478, 0], ["O", "4i", 0.2044, 0, 0.2944], ["O", "4i", 0.403, 0, 0.5897], ["O", "8j", 0.1458, 0.2681, 0.7692]], "relaxed_in": "r²SCAN", "starting_structure": "a measured one from the Crystallography Open Database"}, "values": {"gap_slope_with_pressure_meV_per_GPa": -131, "gap_slope_with_log_volume_eV": 5.24, "least_direct_gap_slope_with_log_volume_eV": 2.51, "hydrostatic_bulk_modulus_GPa": 39.9}, "ground_state": {"method": "r²SCAN", "program": "dft", "energy_above_hull_meV_per_atom": 0, "band_gap_eV": 1.92, "band_gap_with_spin_orbit_eV": 1.95, "magnetic_order": "none"}, "notes_on_the_results": {"notes": ["With 2% less and more volume (steps of 0.02 in ln V), and the shape and atoms relaxed, the pressure changes by +0.84 and −0.76 GPa, which is a bulk modulus of 39.9 GPa. Each 1% of volume changes a by 0.22%, b by 0.30% and c by 0.36%, and the angles too.", "The r²SCAN gap changes by −104 meV when squeezed and by +106 meV when stretched, so dE/d ln V is 5.24 eV and dE/dP is −131.5 meV per GPa.", "The least direct gap changes by −47 meV when squeezed and by +54 meV when stretched, so its dE/d ln V is 2.51 eV and its dE/dP is −62.9 meV per GPa."]}, "run_times": {"this_property": ["r²SCAN relaxation in a fixed cell, 7 runs (16 atoms, 160 k-points): from 13 s (1 step) to 37 s (7 steps) on 16 vCPUs (AMD EPYC), summing to 3.2 min.", "r²SCAN single point with band energies, 3 runs (16 atoms, 48 k-points, bands at 59 k-points): 9 to 15 s each on 16 vCPUs (AMD EPYC), summing to 33 s.", "Together these used 59 vCPU-minutes."]}}